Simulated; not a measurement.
{"formula": "SrTiOsO6", "space_group": "C2", "property": "magnetic ordering temperature, exchange couplings and magnons", "method": {"name": "r²SCAN fit to collinear orders' energies, with a classical Monte Carlo", "program": "The DFT code and UppASD 6.0.2", "known_error": "On insulators in our tests, it came within a quarter of the measured ordering temperature for 8 of 17, and was mostly too high."}, "notes": ["These values belong to the calculated collinear order, which may well not be the real one, and another order would have others.", "The couplings are from the energies of collinear orders, with the relaxed crystal held. 24 runs were made, in cells of up to 72 atoms. The k-meshes have 24 to 45 points.", "The model leaves out anisotropy, which can hold a collinear order against a small gain.", "The Curie–Weiss temperature is much rougher than an ordering temperature, and can have the wrong sign where couplings compete.", "A coupling's neighbours are the number of such pairs that an atom of its first site has, on average.", "With the same couplings, quantum spins S would have mean-field and Curie–Weiss temperatures (S + 1)/S times as large as these classical ones.", "The values leave out spin–orbit coupling.", "The remaining notes are on the crystal's structure and ground state.", "The magnetic orders were compared without spin–orbit coupling, which is strong on Os, and can change which is lowest.", "r²SCAN can choose the wrong magnetic order, or give one to a crystal that really has none."], "caution": "Some of these results are doubtful; see the notes after them.", "values": {"neel_temperature_K": null, "mean_field_temperature_K": null, "curie_weiss_temperature_K": 7.7, "model_keeps_the_order": false, "magnon_bandwidth_meV": null, "mean_spins_with_what_they_induce_μB": {"Os": 2.0}, "chief_couplings": [{"pair": "Os–Os", "distance_Å": 5.09, "neighbours": 2, "spins": "parallel", "J_meV": 1.58}, {"pair": "Os–Os", "distance_Å": 5.17, "neighbours": 2, "spins": "opposed", "J_meV": 2.88}, {"pair": "Os–Os", "distance_Å": 5.25, "neighbours": 2, "spins": "opposed", "J_meV": -2.64}, {"pair": "Os–Os", "distance_Å": 5.32, "neighbours": 1, "spins": "parallel", "J_meV": -0.76}, {"pair": "Os–Os", "distance_Å": 5.38, "neighbours": 1, "spins": "opposed", "J_meV": -0.67}, {"pair": "Os–Os", "distance_Å": 7.37, "neighbours": 1, "spins": "parallel", "J_meV": 0.19}, {"pair": "Os–Os", "distance_Å": 7.43, "neighbours": 2, "spins": "opposed", "J_meV": -0.19}, {"pair": "Os–Os", "distance_Å": 7.43, "neighbours": 2, "spins": "opposed", "J_meV": 0.07}, {"pair": "Os–Os", "distance_Å": 7.55, "neighbours": 1, "spins": "opposed", "J_meV": -0.23}, {"pair": "Os–Os", "distance_Å": 9.1, "neighbours": 2, "spins": "parallel", "J_meV": 0.03}]}, "structure": {"cell": {"a": 11.852, "b": 8.959, "c": 5.174, "beta": 115.56}, "sites": [["Sr", "2a", 0, 0, 0], ["Sr", "2b", 0, 0.4876, 0.5], ["Ti", "4c", 0.2306, 0.8296, 0.7146], ["Os", "4c", 0.2486, 0.1629, 0.764], ["O", "4c", 0.1443, 0.9992, 0.5215], ["O", "4c", 0.1473, 0.6797, 0.4551], ["O", "4c", 0.149, 0.8117, 0.962], ["O", "4c", 0.1497, 0.1897, 0.9524], ["O", "4c", 0.1507, 0.5046, 0.0423], ["O", "4c", 0.1553, 0.3033, 0.4689]], "relaxed_in": "r²SCAN", "starting_structure": "a calculated one, made by putting other elements into a structure from the Materials Project or the Crystallography Open Database and relaxing it with the learned potential PET-OMat"}, "ground_state": {"method": "r²SCAN", "program": "dft", "energy_above_hull_meV_per_atom": 24, "magnetic_order": "antiferromagnetic", "kind_of_order_is_decided_in_this_method": false}, "notes_on_the_results": {"notes": ["They are fitted to E = −Σ J e·e over pairs of unit vectors, so a positive J favours parallel spins. There are 16 couplings, out to 9.1 Å, which take in those of longer bonds. Of the couplings, 6 are too small to tell from none, and taken as none. The fit misses the energies by 0.04 meV per spin, where those energies span 12 meV per spin. One of the orders lies 2.8 meV per spin below the calculated order.", "All of one atom's couplings add up to: Os +3.30 meV. In such a sum each counts as positive where it favours this order. In the model, parallel spins lie 0.65 meV per spin above this order, with the structure held.", "Cooled in UppASD, the model ends in another collinear order, 2.9 meV per spin below this order. That gain is 63.6% of the cooled state's energy. In that state the Os–Os pairs at 5.09 Å that are parallel in this order have a mean cosine of −1.00, and the Os–Os pairs at 5.17 Å that are opposed in this order have a mean cosine of +1.00.", "In a classical Monte Carlo (UppASD) the cooled state orders at 18 K, against 35 K in mean field. Since that state isn't the collinear order that was calculated, neither of its temperatures is given as a value.", "The remaining notes are on the crystal's structure and ground state.", "The crystal's relaxation began in space group P312 with 9 atoms in the primitive cell, and didn't keep that symmetry.", "The magnetic order is undecided, since the lowest states are too close to rank with confidence.", "The gap depends on the order: in r²SCAN and on the same k-points, another state, with a net moment of 2.0 μB per formula unit, has a gap that is 0.17 eV narrower.", "Against the structure on which the magnetic orders were first compared, the lowest one's relaxation shifts atoms by up to 0.22 Å.", "Without a U, the gap in r²SCAN of a compound with moments on an open d shell can be several times too narrow."]}, "run_times": {"this_property": ["r²SCAN single point, 24 runs (spin-polarised): from 27 s to 3.1 min (both of those: 72 atoms, 24 k-points) on 16 vCPUs, summing to 32 min.", "UppASD, classical Heisenberg Monte Carlo temperature scan with the model's ground state (4 spins and 32 couplings per cell, supercells of some thousands of spins): 28 s on 16 vCPUs (AMD EPYC).", "Together these used 8.8 vCPU-hours."]}}